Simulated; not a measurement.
{"formula": "EuPdH3", "space_group": "Pm-3m", "property": "magnetic ground state among collinear orders", "method": {"name": "r²SCAN", "program": "dft", "known_error": "On compounds whose moments are Eu's in our tests, it told rightly whether a magnet has a net moment or is an antiferromagnet in 40 of 65, gave a net moment to 25 of the 51 antiferromagnets, and gave moments to all 6 that have no magnetic order. Its competing phases and elements may have used one too. Put on one zero, their energies agreed within 0.13 meV per atom in nine of ten, but about one magnetic run in fifty ended in another state."}, "notes": ["The moments are spins alone, and a site's is that within a sphere whose radius is about 0.4 of its atom's shortest bond.", "The polarisation is averaged over about 0.1 eV.", "Eu's filled 4f levels lie too high, and can add states of one spin at the Fermi level, so the polarisation may be far too large.", "r²SCAN puts Eu's filled 4f levels too high, which narrows the gap of a compound of divalent Eu or closes it, and its volume can be 5% too small.", "r²SCAN can choose the wrong magnetic order in a metal."], "caution": "Some of these results are doubtful; see the notes after them.", "structure": {"cell": {"a": 3.789}, "sites": [["Eu", "1a", 0, 0, 0], ["Pd", "1b", 0.5, 0.5, 0.5], ["H", "3c", 0, 0.5, 0.5]], "relaxed_in": "r²SCAN", "starting_structure": "a measured one, of the deuterated compound, from the Crystallography Open Database"}, "values": {"magnetic_order": "ferromagnetic", "kind_of_order_is_decided_in_this_method": true, "net_moment_μB_per_formula_unit": 6.96, "magnetisation_T": 1.49, "site_moments_μB": {"Eu": 6.74}, "spin_polarisation_at_fermi_level_percent": 50, "list_of_orders": [{"order": "parallel spins", "energy_meV_per_magnetic_atom": 0}, {"order": "spins opposed in 1/3 of the Eu–Eu pairs at 3.79 Å and 2/3 at 5.36 Å", "energy_meV_per_magnetic_atom": 5.1}, {"order": "spins opposed in 2/3 of the Eu–Eu pairs at 3.79 Å and 2/3 at 5.36 Å", "energy_meV_per_magnetic_atom": 6.6}, {"order": "spins opposed in 2/3 of the Eu–Eu pairs at 3.79 Å and half at 5.36 Å", "energy_meV_per_magnetic_atom": 7.3}, {"order": "spins opposed in all of the Eu–Eu pairs at 3.79 Å and none at 5.36 Å", "energy_meV_per_magnetic_atom": 14.5}]}, "ground_state": {"method": "r²SCAN", "program": "dft", "energy_above_hull_meV_per_atom": 0}, "notes_on_the_results": {"notes": ["By their coarse meshes of k-points, the list's energies can be several meV off.", "This is the lowest state found from five collinear starts. The list's distances and energies, per Eu, are from rougher runs with fewer k-points, on the structure relaxed from parallel spins. With the full k-points, and relaxed only where that promised a gain, the best other state lies 5.8 meV per Eu higher."]}}